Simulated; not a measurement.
{"formula": "Co3Ni2Rh2", "space_group": "C2/m", "property": "electric field gradients and quadrupole couplings", "method": {"name": "r²SCAN", "program": "our DFT code", "known_error": "In our tests on 74 crystals, none a known magnet or with a U, 83 quadrupole couplings lay typically 10% from the measured ones, but small ones can be far off, and in four salts with nearly degenerate d orbitals Fe's Mössbauer splittings were mostly 1.6 to 3 times too large."}, "notes": ["The gradients are for atoms at rest. Vzz is the tensor's principal value of largest size. A coupling is the size of eQVzz/h, for the isotope's tabulated quadrupole moment Q (Stone, IAEA, INDC(NDS)-0833, 2021). A site's number counts its element's sites in the structure's order.", "The gradient at Ni is less sure than the known error says. In our repeats of gradients over 0.3 × 10²¹ V/m² that passed our other checks, our DFT code's and VASP's sizes differed by over a quarter at 17 of 48 sites of Ni and 12 of 44 of Ir, against 4% of all others.", "The gradients are those of the magnetic state, whose order, uneven filling of the orbitals or slight distortion can give a site a gradient or an asymmetry that the structure's symmetry forbids. Where it makes a site's atoms differ, the largest is given. An NQR line leaves out the hyperfine field of that order, which would split it.", "The remaining notes are on the crystal's structure and ground state.", "r²SCAN puts the magnetic metals Cr, Fe and Co too low in energy beside many of their compounds, so one that has been made can seem unstable, most of all where that element is among its competing phases.", "r²SCAN can give a metal moments that are too large, or that the real one lacks, and can choose the wrong order."], "caution": "Some of these results are doubtful; see the notes after them.", "structure": {"cell": {"a": 10.819, "b": 2.596, "c": 6.247, "beta": 110.01}, "sites": [["Co", "2a", 0, 0, 0], ["Co", "4i", 0.2881, 0, 0.8667], ["Ni", "4i", 0.4208, 0, 0.2714], ["Rh", "4i", 0.1371, 0, 0.4218]], "relaxed_in": "r²SCAN", "starting_structure": "a calculated one from the Alexandria database"}, "values": {"sites": {"Co1": {"Vzz_1e21_V_per_m2": 1.76, "asymmetry": 0.83, "Vzz_axis": "at 32° to its shortest bond (to Ni)", "isotope": "59Co", "quadrupole_coupling_size_MHz": 17.9, "highest_NQR_line_MHz": 3.54}, "Co2": {"Vzz_1e21_V_per_m2": 1.97, "asymmetry": 0.39, "Vzz_axis": "at 60° to its shortest bond (to Ni)", "isotope": "59Co", "quadrupole_coupling_size_MHz": 20.0, "highest_NQR_line_MHz": 4.23}, "Ni": {"Vzz_1e21_V_per_m2": -1.02, "asymmetry": 0.59, "isotope": "61Ni", "quadrupole_coupling_size_MHz": 4.0, "highest_NQR_line_MHz": 2.11}, "Rh": {"Vzz_1e21_V_per_m2": 1.69, "asymmetry": 0.0}}}, "ground_state": {"method": "r²SCAN", "program": "our DFT code", "energy_above_hull_meV_per_atom": 55, "magnetic_order": "ferromagnetic"}, "notes_on_the_results": {"notes": ["By Löwdin's projections, Co1's d orbitals hold 7.68 electrons, and dxy + dx²−y² − (dxz + dyz)/2 − dz² is +0.07, with z along the axis of Vzz; Co2's d orbitals hold 7.69 electrons, and dxy + dx²−y² − (dxz + dyz)/2 − dz² is +0.05, with z along the axis of Vzz. These counts move charge from anions to cations, so they compare only between sites with like neighbours, and to about 0.03 electron. A positive imbalance makes Vzz more positive, but uneven p orbitals, which aren't counted, often outweigh it.", "At Ni and Rh, a coarser mesh of k-points may change the gradient by up to a quarter, or by 0.04 × 10²¹ V/m² where it is small.", "Where the asymmetry is near 1, Vzz's sign and axis say little.", "The remaining notes are on the crystal's structure and ground state.", "The ground state leaves out spin–orbit coupling, which is strong on Rh, and can change or remove the moments, and with them the order and any gap."]}, "run_times": {"this_property": ["Our DFT code, r²SCAN single point with electric field gradients, 2 runs (7 atoms, spin-polarised): 2.1 min (2,304 k-points) and 3.6 min (5,082 k-points) on 16 vCPUs (Intel Xeon).", "Our DFT code, r²SCAN single point (7 atoms, 1,152 k-points, spin-polarised): 87 s on 16 vCPUs (Intel Xeon).", "Together these used 1.9 vCPU-hours."]}}